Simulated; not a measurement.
{"formula": "SrPt2SnSb", "space_group": "P2_1/m", "property": "Mössbauer parameters", "of": {"nucleus": "119Sn"}, "method": {"name": "r²SCAN", "program": "dft", "known_error": "In our tests its isomer shifts missed 27 measured ones by 0.12 mm/s on average, and its splittings were typically a quarter off, and too large for tin(II)."}, "notes": ["The parameters are for atoms at rest. Velocities are for the γ ray of 23.87 keV. The splitting has the sign of eQVzz, for the excited level's tabulated quadrupole moment Q of −132 mb (Stone, IAEA, INDC(NDS)-0833, 2021).", "The isomer shift is against CaSnO₃ or SnO₂, from the density at the nucleus by a straight line that is fitted to the measured shifts of 27 sites. How well it ranks similar crystals hasn't been tested.", "Spin–orbit coupling is left out, which can move the gradients at and beside Pt, Sn and Sb. In our tests it moved some heavy elements' by next to nothing, and Bi's in Bi₂Se₃ by over half.", "Where the asymmetry is near 1, the signs and Vzz's axis say little."], "structure": {"cell": {"a": 4.896, "b": 4.732, "c": 10.126, "beta": 93.18}, "sites": [["Sr", "2e", 0.2406, 0.25, 0.2482], ["Pt", "2e", 0.2677, 0.25, 0.6219], ["Pt", "2e", 0.819, 0.25, 0.0024], ["Sn", "2e", 0.3043, 0.25, 0.888], ["Sb", "2e", 0.7542, 0.25, 0.5035]], "relaxed_in": "r²SCAN", "starting_structure": "a calculated one from the Open Quantum Materials Database"}, "values": {"sites": {"Sn": {"isomer_shift_mm_per_s": 1.68, "quadrupole_splitting_mm_per_s": -0.44, "Vzz_1e21_V_per_m2": 4.81, "asymmetry": 0.82, "Vzz_axis": "towards a neighbouring Pt"}}}, "ground_state": {"method": "r²SCAN", "program": "dft", "energy_above_hull_meV_per_atom": 46, "magnetic_order": "none"}, "notes_on_the_results": {"notes": ["By Löwdin's projections, Sn's valence shell holds 1.39 s and 2.77 p electrons, of which the p orbital along the axis of Vzz holds 0.89 electrons, and the two across it 0.94 each on average. These counts move charge from anions to cations, so they compare only between sites with like neighbours, and to about 0.03 electron. In our tests an imbalance of under 0.2 electron followed the gradient poorly. In a few test crystals an s electron was worth about +3.6 mm/s of shift, and a p electron −0.4."]}, "run_times": {"this_property": ["r²SCAN single point with electric field gradients, 2 runs (10 atoms): 14 s (858 k-points) and 48 s (1,716 k-points) on 16 vCPUs.", "r²SCAN single point (10 atoms, 384 k-points): 36 s on 16 vCPUs (Intel Xeon).", "Together these used 26 vCPU-minutes."]}}